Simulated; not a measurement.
{"formula": "Hf2TiS6", "space_group": "C2/m", "property": "point defect", "of": {"defect": "interstitial H"}, "method": {"name": "HSE06 supercell at one k-point, with the atoms held where r²SCAN+rVV10 left them after a search in PBEsol, and corrected for its size", "program": "VASP 6.6.1, with our DFT code for the band gap and the permittivities, and pydefect 0.10.1 for the correction"}, "notes": ["VASP then ran HSE06 on three of the defect's structures and on the perfect cell, with the atoms held. Those are the states that were stable in r²SCAN or might become so, and the hybrid hasn't tested any other charge. The valence-band top is the perfect cell's highest level, moved by r²SCAN's step from its k-point to the true top, and the gap of 1.3 eV is HSE06's by our DFT code. These values leave out spin–orbit coupling, which hardly changes the ground state's gap.", "Only its likeliest places were calculated, so a lower one may have been missed. Only the nearest neighbours are listed, so longer bonds may be left out."], "caution": "The crystal's structure or ground state is in some doubt; see the notes after the results.", "values": {"host_band_gap_eV": 1.31, "stable_charges": [1, 0], "further_charges_may_be_stable": true, "transition_levels": [{"charges": "+1/0", "above_valence_band_eV": 1.07, "below_conduction_band_eV": 0.24}]}, "structure": {"cell": {"a": 13.21, "b": 3.564, "c": 8.495, "beta": 105.65}, "sites": [["Hf", "4i", 0.3342, 0, 0.6719], ["Ti", "2a", 0, 0, 0], ["S", "4i", 0.0262, 0, 0.2949], ["S", "4i", 0.306, 0, 0.3623], ["S", "4i", 0.3689, 0, 0.9778]], "relaxed_in": "r²SCAN+rVV10", "starting_structure": "a calculated one from the Alexandria database"}, "ground_state": {"method": "r²SCAN+rVV10", "program": "our DFT code", "energy_above_hull_meV_per_atom": 14, "magnetic_order": "none"}, "notes_on_the_results": {"notes": ["Charges from +1 to −1 were calculated, in a supercell of 54 atoms whose images lie 10.7 Å apart. There, at one mean-value k-point, away from Γ, VASP relaxed eleven defect structures with PBEsol, and then, with r²SCAN+rVV10, the best at each charge that the defect held. A relaxation stops, often at its first step in the second functional, once it is predicted to gain under 4 meV more in the first or 8 meV in the second, and that gain is counted. One that runs out of steps may have up to 50 meV left. The size correction (after Kumagai and Oba) uses a static permittivity of 6 to over 200 by axis.", "As the Fermi level rises through the gap, the defect's charge goes from +1 to 0. (+1/0) lies 1.07 eV above the valence-band top and 0.24 eV below the conduction-band bottom. No negative state was found to be stable in the gap (but no starting structure put a second electron into the first one's distortion).", "Counting from the valence-band top, the study from r²SCAN+rVV10's energies, in the same gap, has (+1/0) at 1.16 eV. That study's energy at a charge of 0 isn't plain r²SCAN's, whose self-interaction tends to spread a carrier. The trapped electron's energy is taken from its orbital, as calculated in the same structure without that carrier.", "At a charge of +1, it has 1 S at 1.36 Å. At a charge of 0, with one unpaired electron and 75% of the atoms' spin on two Ti, it has 1 S at 1.33 Å.", "The remaining notes are on the crystal's structure and ground state.", "At its size, the gap in r²SCAN+rVV10 is typically 20 to 40% too narrow, by our tests, and can be under half the real one."], "on_the_method": {"known_error": "This sort of defect wasn't checked systematically, but donors' levels deeper than 0.1 eV were 0.3 eV from measured ones on average, and anion vacancies' 0.5 eV."}}, "run_times": {"this_property": ["Our DFT code, r²SCAN single point, 2 runs (9 atoms): 7 s (60 k-points) and 16 s (225 k-points) on 4 vCPUs (AMD EPYC).", "Our DFT code, r²SCAN single point with band energies (9 atoms, 120 k-points, bands at 206 k-points): 10 s on 16 vCPUs (AMD EPYC).", "Our DFT code, r²SCAN single point with band energies (9 atoms, 120 k-points, bands at 52 k-points): 15 s on 4 vCPUs (AMD EPYC).", "Our DFT code, HSE06 single point with band energies (9 atoms, 96 k-points, bands at 8 k-points): 60 min on 16 vCPUs (AMD EPYC).", "Our DFT code, r²SCAN single point with band energies (9 atoms, 135 k-points, bands at 4 k-points): 9 s on 4 vCPUs (AMD EPYC).", "Our DFT code, r²SCAN DFPT Γ-point phonons, permittivity and Born charges with their ground state (9 atoms, 225 k-points, further k-points of its own for the field's response): 67 s on 16 vCPUs (AMD EPYC).", "Our DFT code, r²SCAN DFPT Γ-point phonons with their ground state (9 atoms, 960 k-points): 1.7 min on 16 vCPUs (AMD EPYC).", "pydefect, finite-size charge corrections, 15 runs: 2 to 4 s each on 4 vCPUs (Intel Xeon), summing to 38 s.", "Its runs, timed or not, include those on the perfect crystal, and the semilocal search for the defect's structures."]}}